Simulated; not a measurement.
{"formula": "SrRuF6", "space_group": "C2", "property": "orbital make-up of the electronic states", "method": {"name": "r²SCAN, with Löwdin's projections of the states", "program": "our DFT code", "known_error": "In our tests on 61 crystals, our DFT code and VASP agreed within 0.05 eV on a centre and 1 point on a share nine times in ten, but another choice of orbitals often changes a share by 10 to 60% of itself, and typically moves a centre by 0.1 eV, or by 0.3 for an early metal's d and 0.7 for a metal's p."}, "notes": ["Our DFT code projects the states on free atoms' orbitals, made orthogonal by Löwdin's method, and our own script averages over energy, so counts and shares are approximate.", "A shell's centre is the mean energy of the middle 80% of its filled states, over all its element's atoms, and its marks are the means around their 10% and 90% points. Its count includes its share of the bonds, so a formally empty shell has one too.", "What a shell has below the lowest energy that is counted, as in the 2s bands of N, O and F, is left out, so its count can be short.", "Energies are from the valence-band top, and states are counted down to −12 eV. A shell may have gaps between its marks, so its centre is a mean and needn't be a level. Weight in a distant band can pull a mark far out, and the centre too.", "The shares of the highest filled and the lowest empty state are means over any states that are degenerate with them. Those within 0.3 eV can differ, since a flatter band nearby can outweigh that state.", "The rest of the states lies in shells that aren't named, such as most elements' outer s, or in no orbital, as between the atoms. Most metals' empty p shells aren't projected on, so their neighbours' counts and shares take in part of that weight.", "The empty d shell of Sr is projected on for the shares, and not for the counts.", "The d shell of Sr is wide enough to take in part of the neighbours' states, so its weight in the filled states can be too high.", "The remaining notes are on the crystal's structure and ground state.", "r²SCAN can choose the wrong magnetic order, or give one to a crystal that really has none."], "caution": "The crystal's structure or ground state is in some doubt; see the notes after the results.", "structure": {"cell": {"a": 11.411, "b": 8.529, "c": 5.687, "beta": 115.77}, "sites": [["Sr", "2a", 0, 0, 0], ["Sr", "2b", 0, 0.3861, 0.5], ["Ru", "4c", 0.2483, 0.2873, 0.2867], ["F", "4c", 0.1223, 0.2454, 0.9233], ["F", "4c", 0.1316, 0.1698, 0.3954], ["F", "4c", 0.1368, 0.8258, 0.3529], ["F", "4c", 0.1416, 0.4585, 0.2753], ["F", "4c", 0.1458, 0.9115, 0.8261], ["F", "4c", 0.1536, 0.6078, 0.7143]], "relaxed_in": "r²SCAN", "starting_structure": "a calculated one from the Alexandria database"}, "values": {"filled_shells": {"Ru 4d": {"electrons_per_atom": 5.5, "centre_eV": -4.03, "lower_mark_eV": -7.2, "upper_mark_eV": -0.3}, "F 2p": {"electrons_per_atom": 5.6, "centre_eV": -4.76, "lower_mark_eV": -6.7, "upper_mark_eV": -3.3}}, "shares_within_0.3_eV_of_the_valence_band_top_percent": {"Ru 4d": 72, "F 2p": 26, "Sr 4d": 1, "the rest": 1}, "shares_within_0.3_eV_of_the_conduction_band_bottom_percent": {"Ru 4d": 75, "F 2p": 23, "Sr 4d": 1, "the rest": 1}, "shares_of_the_highest_filled_state_percent": {"Ru 4d": 71, "F 2p": 27, "Sr 4d": 1, "the rest": 2}, "shares_of_the_lowest_empty_state_percent": {"Ru 4d": 76, "F 2p": 21, "Sr 4d": 1, "the rest": 2}}, "ground_state": {"method": "r²SCAN", "program": "our DFT code", "energy_above_hull_meV_per_atom": 0, "magnetic_order": "antiferromagnetic", "kind_of_order_is_decided_in_this_method": false}, "repeats": [{"of": "the analysis of the shells", "report": ["Our own script projected VASP's r²SCAN states of our DFT code's structure on free atoms' orbitals, made orthogonal by Löwdin's method, so counts and shares are approximate.", "Filled states per atom, of the shells that this analysis covers, with their centre, and in brackets their mean energies around the 10% and the 90% mark: Ru 4d, 5.5 electrons at −4.02 eV (−7.19 to −0.26); F 2p, 5.6 electrons at −4.76 eV (−6.66 to −3.33).", "Energies are from the valence-band top, and states are counted down to −12 eV. A shell may have gaps between its marks, and a little weight in a distant band can pull either one far out."]}, {"of": "the analysis of the band edges", "report": ["Our own script projected VASP's r²SCAN states of our DFT code's structure on free atoms' orbitals, made orthogonal by Löwdin's method, so counts and shares are approximate.", "States within 0.3 eV of the valence-band top: 72% Ru 4d, 26% F 2p and 1% Sr 4d. The highest filled state itself is 71% Ru 4d, 27% F 2p and 1% Sr 4d.", "States within 0.3 eV of the conduction-band bottom: 75% Ru 4d, 22% F 2p and 1% Sr 4d. The lowest empty state itself is 76% Ru 4d, 21% F 2p and 1% Sr 4d.", "The analysis covers only Sr 4d, Ru 4d and F 2p, so any other shell, such as the s of Sr and Ru, counts among the other orbitals, however large its part."]}], "notes_on_the_results": {"notes": ["The remaining notes are on the crystal's structure and ground state.", "The crystal's relaxation began in space group P312 with 8 atoms in the primitive cell, and didn't keep that symmetry.", "The magnetic order is undecided, since the lowest states are too close to rank with confidence.", "The gap depends on the order: in r²SCAN and on the same k-points, another state, with a net moment of 2.0 μB per formula unit, has a gap that is 0.06 eV narrower.", "Without a U, the gap in r²SCAN of a compound with moments on an open d shell can be several times too narrow.", "The ground state leaves out spin–orbit coupling, which is strong on Ru, and can change or remove the moments, and with them the order and any gap."]}, "run_times": {"this_property": ["Our DFT code, r²SCAN single point with density of states, 2 runs (32 atoms, 5×5×5 k-mesh, 9×9×9 k-mesh for the density of states, spin-polarised): 9.9 to 11 min each on 16 vCPUs (AMD EPYC).", "Of these, the runs added for the analysis of the shells (methods run: r²SCAN) used 3.0 vCPU-hours.", "Of these, the runs added for the analysis of the band edges (methods run: r²SCAN) used 2.6 vCPU-hours.", "A calculation may also rest on runs that weren't added for it."]}}